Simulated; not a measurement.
{"formula": "PaOsPO", "space_group": "P4/nmm", "property": "refractive index and optical absorption", "method": {"name": "r²SCAN by independent particles, moved to HSE06's gap, without excitons, local fields, phonons or spin–orbit coupling", "program": "dft"}, "notes": ["The remaining notes are on the crystal's structure and ground state.", "Few compounds of Pa have been made, so a missing competing phase is likelier than usual."], "caution": "Some of these results are doubtful; see the notes after them.", "values": {"refractive_index_at_589_nm": null, "onset_of_direct_absorption_at_1_per_μm_eV": null}, "structure": {"origin_choice": 2, "cell": {"a": 3.966, "c": 7.681}, "sites": [["Pa", "2c", 0.25, 0.25, 0.3301], ["Os", "2a", 0.75, 0.25, 0], ["P", "2c", 0.25, 0.25, 0.8384], ["O", "2b", 0.75, 0.25, 0.5]], "relaxed_in": "r²SCAN", "starting_structure": "a calculated one from the Alexandria database"}, "ground_state": {"method": "r²SCAN", "program": "dft", "energy_above_hull_meV_per_atom": 0, "magnetic_order": "none"}, "notes_on_the_results": {"notes": ["The unshifted direct gap is under 0.15 eV. The dipoles grow as one over that gap, and a shift doesn't shrink them, so the absorption near the edge can be far too high. So none of the figures in these notes is given as a value.", "Optical spectrum by independent particles, in the DFT code with r²SCAN, without excitons, local fields, phonons or spin–orbit coupling. Every transition is moved up by 0.53 eV, which makes the least direct gap 0.59 eV, as in HSE06. That is also its band gap, to within 0.02 eV.", "The transition across r²SCAN's least direct gap, at Z, is weak: its Kane energy 2|p|²/m is 0.18 eV, as a mean over polarisations (0.28 across c and 0.00 along c). That is summed over the 2 transitions within about 0.03 eV of the lowest. The first one at that point whose mean Kane energy is 1 eV or more lies 1.45 eV higher.", "Averaged over polarisations, absorption reaches 1 per μm (10⁴ cm⁻¹) at 0.59 eV, which is 0.01 eV above the band gap of 0.58 eV, and 10 per μm at 1.23 eV. At 589 nm (2.10 eV) it is 71 per μm.", "Some polarisation reaches 1 per μm at 0.59 eV, and at 0.88 eV all of them do, a spread of 0.29 eV. By axis, it is first reached at 0.59 eV across c and 0.88 eV along c.", "Up to 8 eV, the mean ε₂, smoothed by 0.1 eV, has peaks of 30 at 1.9 eV, 25 at 2.5 eV and 11 at 6.4 eV.", "With the ions held, the mean permittivity is 23.75 in the static limit, for a long-wave index of 4.87 and a birefringence of 0.440. At 589 nm the mean refractive index is 4.41 (4.68 across c and 3.81 along c), with a birefringence of 0.869. That photon's energy lies above the direct gap, so the index there is the real part of a complex one, and can change fast with the wavelength. The mean index doesn't rise from 656 nm to 486, where it is 5.23 and 4.21, so it has no Abbe number.", "Sunlight (AM1.5G) offers 63.0 mA/cm² above the band gap of 0.58 eV, of which a film 500 nm thick on a mirror, with no reflection at its front, absorbs 61.7. With only the radiative loss of a perfect absorber with that gap, the film's efficiency would be 18.0%.", "The shift exceeds the gap that it corrects, so the strength of the absorption near the edge is uncertain. With Pa, spin–orbit coupling could lower the edge by anything from almost nothing to about 1.2 eV, and no value from this spectrum is corrected for that. If p, d or f levels of Pa and Os form a band edge, spin–orbit coupling mixes them, which can brighten a weak or forbidden transition, though not one that parity forbids, and can shrink the spread between polarisations. r²SCAN misplaces the f levels of Pa, so the transitions from or to them are unreliable.", "The remaining notes are on the crystal's structure and ground state.", "In r²SCAN, a gap as narrow as this crystal's is often half the real one, or less.", "Spin–orbit coupling takes the ground state's density of states at the Fermi level from 0.00 to 0.08 per eV per atom."], "on_the_method": {"known_error": "Our tests don't cover a spectrum that fails its checks."}}, "run_times": {"this_property": ["HSE06 single point with band energies, 4 runs (8 atoms, 128 k-points): from 49 s (bands at 1 k-point) to 2.3 min (bands at 12 k-points) on 16 vCPUs, summing to 6.4 min.", "HSE06 single point (8 atoms, 128 k-points): 21 s on 16 vCPUs (AMD EPYC).", "r²SCAN single point with independent-particle optics (8 atoms, 486 k-points, 100 bands, k·p interpolation between the k-points): 46 s on 4 vCPUs (AMD EPYC).", "r²SCAN single point with independent-particle optics (8 atoms, 486 k-points, 1 k-point for the optics, 45 empty bands): 14 s on 4 vCPUs (AMD EPYC).", "Together these used 1.9 vCPU-hours."]}}